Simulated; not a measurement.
{"formula": "Sr4Sn3O10", "space_group": "I4/mmm", "property": "Seebeck coefficient against doping and temperature", "of": {"carriers": "electrons"}, "method": {"name": "Boltzmann equation at a constant relaxation time, on r²SCAN's bands with spin–orbit coupling", "program": "The DFT code and BoltzTraP2 26.3.1"}, "notes": ["BoltzTraP2 interpolated the bands from 50 k-points that symmetry leaves distinct, and misses further points near the edges by about 12 meV.", "Each mass is that of one parabolic band with as many electrons and the same conductivity or Seebeck coefficient.", "The values without an axis are for grains of all orientations side by side.", "While one sign of carrier conducts, the coefficient depends on how the relaxation time changes with energy, and not on its length. The second set of values has scattering in proportion to the density of states, which in doped crystals missed measurements by more, nearly always falling short, and sometimes had the wrong sign.", "The highest power factor is sought among the dopings of 10¹⁷ to 10²¹ per cm³ that give the coefficient the carriers' own sign, and leave the Fermi level within 0.5 eV of the gap.", "Doping only moves the Fermi level in the static crystal's bands, which is crude at 10²¹ per cm³. Phonon drag and polarons are left out, and whether the crystal can be so doped or so heated isn't calculated.", "The remaining notes are on the crystal's structure and ground state.", "The gap in r²SCAN is typically 20 to 30% too narrow, by our tests."], "caution": "Some of these results are doubtful; see the notes after them.", "values": {"seebeck_coefficient_microvolt_per_K": null}, "structure": {"cell": {"a": 4.063, "c": 28.78}, "sites": [["Sr", "4e", 0, 0, 0.2963], ["Sr", "4e", 0, 0, 0.4304], ["Sn", "2a", 0, 0, 0], ["Sn", "4e", 0, 0, 0.1416], ["O", "4c", 0, 0.5, 0], ["O", "4e", 0, 0, 0.0706], ["O", "4e", 0, 0, 0.2126], ["O", "8g", 0, 0.5, 0.14]], "relaxed_in": "r²SCAN", "starting_structure": "a calculated one from the Open Quantum Materials Database"}, "ground_state": {"method": "r²SCAN", "program": "dft", "energy_above_hull_meV_per_atom": 20, "magnetic_order": "none"}, "notes_on_the_results": {"notes": ["The interpolation misses further points near the edges by about 12 meV, which is more than our check allows. So the figures are only a guide, and aren't counted as this crystal's values.", "The bands have a gap of 2.68 eV, against a gap of 2.67 eV without spin–orbit coupling.", "Within 0.3 eV of their bottom, the conduction bands have minima at Γ (one valley).", "A null Seebeck coefficient at one doping is where the Fermi level would lie over 0.5 eV beyond the gap, which wasn't calculated."], "on_the_method": {"known_error": "In our only tests with gaps over 1 eV in r²SCAN, on three oxides and TiCoSb, whose gaps reach 2.2 eV, it fell short of all 14 measured coefficients, typically by a third."}}, "run_times": {"this_property": ["r²SCAN+SOC single point with band energies, 3 runs (17 atoms, 49 k-points): from 11 s (bands at 30 k-points) to 26 s (bands at 53 k-points) on 16 vCPUs (AMD EPYC), summing to 48 s.", "BoltzTraP2, band interpolation and Boltzmann transport (17 atoms, 16 bands, 50 irreducible k-points): 8 s on 4 vCPUs (AMD EPYC).", "BoltzTraP2, band interpolation and search for valleys (17 atoms, 16 bands, 50 irreducible k-points): 5 s on 4 vCPUs (AMD EPYC).", "Together these used 14 vCPU-minutes."]}}